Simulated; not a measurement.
{"formula": "Ca2Ir3Al9", "space_group": "C2/c", "property": "electric field gradients and quadrupole couplings", "method": {"name": "r²SCAN", "program": "dft", "known_error": "These runs use's own PAW data, which differ from the ground state's."}, "notes": ["The gradients are for atoms at rest. Vzz is the tensor's principal value of largest size. A coupling is the size of eQVzz/h, for the isotope's tabulated quadrupole moment Q (Stone, IAEA, INDC(NDS)-0833, 2021). A site's number counts its element's sites in the structure's order.", "Spin–orbit coupling is left out, which can move the gradients at and beside Ir. In our tests it moved some heavy elements' by next to nothing, and Bi's in Bi₂Se₃ by over half."], "caution": "Some of these results are doubtful; see the notes after them.", "structure": {"cell": {"a": 13.059, "b": 7.494, "c": 10.579, "beta": 114.19}, "sites": [["Ca", "8f", 0.1685, 0.0833, 0.2493], ["Ir", "4c", 0.25, 0.25, 0], ["Ir", "8f", 0.0861, 0.2422, 0.5004], ["Al", "4e", 0, 0.3712, 0.25], ["Al", "8f", 0.0606, 0.0866, 0.9312], ["Al", "8f", 0.099, 0.4171, 0.052], ["Al", "8f", 0.1035, 0.3144, 0.7483], ["Al", "8f", 0.2259, 0.4182, 0.4342]], "relaxed_in": "r²SCAN", "starting_structure": "a calculated one from the Alexandria database"}, "values": {"sites": {"Ca": {"Vzz_1e21_V_per_m2": -0.69, "asymmetry": 0.4, "isotope": "43Ca", "quadrupole_coupling_size_MHz": 0.684, "highest_NQR_line_MHz": 0.144}, "Ir1": {"Vzz_1e21_V_per_m2": -9.92, "asymmetry": 0.33, "Vzz_axis": "at 56° to its shortest bond (to Al)", "isotope": "191Ir", "quadrupole_coupling_size_MHz": 196, "highest_NQR_line_MHz": 99.6}, "Ir2": {"Vzz_1e21_V_per_m2": -4.65, "asymmetry": 0.88, "Vzz_axis": "at 88° to its shortest bond (to Al)", "isotope": "191Ir", "quadrupole_coupling_size_MHz": 91.8, "highest_NQR_line_MHz": 51.5}, "Al1": {"Vzz_1e21_V_per_m2": 2.04, "asymmetry": 0.92, "isotope": "27Al", "quadrupole_coupling_size_MHz": 7.24, "highest_NQR_line_MHz": 1.94}, "Al2": {"Vzz_1e21_V_per_m2": 3.0, "asymmetry": 0.09, "isotope": "27Al", "quadrupole_coupling_size_MHz": 10.6, "highest_NQR_line_MHz": 3.19}, "Al3": {"Vzz_1e21_V_per_m2": 4.46, "asymmetry": 0.01, "isotope": "27Al", "quadrupole_coupling_size_MHz": 15.8, "highest_NQR_line_MHz": 4.74}, "Al4": {"Vzz_1e21_V_per_m2": 1.95, "asymmetry": 0.98, "isotope": "27Al", "quadrupole_coupling_size_MHz": 6.9, "highest_NQR_line_MHz": 1.83}, "Al5": {"Vzz_1e21_V_per_m2": 3.22, "asymmetry": 0.14, "isotope": "27Al", "quadrupole_coupling_size_MHz": 11.4, "highest_NQR_line_MHz": 3.41}}}, "ground_state": {"method": "r²SCAN", "program": "dft", "energy_above_hull_meV_per_atom": 0, "magnetic_order": "none"}, "notes_on_the_results": {"notes": ["At Ir1, a coarser mesh of k-points changes the gradient by 6%.", "At Ir2, a coarser mesh of k-points changes the gradient by 10%.", "By Löwdin's projections in the DFT code, Ir1's d orbitals hold 8.21 electrons, and dxy + dx²−y² − (dxz + dyz)/2 − dz² is +0.05, with z along the axis of Vzz; Ir2's d orbitals hold 8.20 electrons, and dxy + dx²−y² − (dxz + dyz)/2 − dz² is +0.03, with z along the axis of Vzz. These counts move charge from anions to cations, so they compare only between sites with like neighbours, and to about 0.03 electron. A positive imbalance makes Vzz more positive, but uneven p orbitals, which aren't counted, often outweigh it.", "The gradient at Ir1 and Ir2 is less sure than the known error says.", "At Ca, Al1, Al2, Al3, Al4 and Al5, a coarser mesh of k-points may change the gradient by up to a quarter, or by 0.04 × 10²¹ V/m² where it is small.", "Where the asymmetry is near 1, Vzz's sign and axis say little."]}, "run_times": {"this_property": ["r²SCAN single point with electric field gradients (28 atoms, 240 k-points): 2.3 min on 4 vCPUs (Intel Xeon).", "r²SCAN single point with electric field gradients on a coarser k-mesh as a check (28 atoms, 144 k-points): 41 s on 4 vCPUs (Intel Xeon).", "r²SCAN single point (28 atoms, 200 k-points): 31 s on 16 vCPUs (Intel Xeon).", "Together these used 20 vCPU-minutes."]}}